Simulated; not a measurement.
{"formula": "MgNbRu2", "space_group": "Fm-3m", "property": "plasma frequency and Fermi velocity", "method": {"name": "r²SCAN", "program": "The DFT code and BoltzTraP2 26.3.1", "known_error": "In our tests on 28 metals, its plasma frequencies missed the measured ones by 13% in the median and were mostly too high, most of all in the magnets Fe and FeSn, at 1.7 and 2.6 times the measured."}, "notes": ["BoltzTraP2 interpolated the bands from 120 irreducible k-points. The sums over the Fermi surface are at 300 K, without spin–orbit coupling. The plasma frequency is Drude's, unscreened. All electrons are taken to have one mean free path λ, which isn't calculated. Correlations that make electrons heavier are left out."], "structure": {"cell": {"a": 6.228}, "sites": [["Mg", "4a", 0, 0, 0], ["Nb", "4b", 0.5, 0.5, 0.5], ["Ru", "8c", 0.25, 0.25, 0.25]], "relaxed_in": "r²SCAN", "starting_structure": "a calculated one from the Open Quantum Materials Database"}, "values": {"plasma_frequency_eV": 5.03, "rms_fermi_velocity_1e5_m_per_s": 4.62, "resistivity_times_mean_free_path_1e-16_ohm_m2": 9.43}, "ground_state": {"method": "r²SCAN", "program": "dft", "energy_above_hull_meV_per_atom": 9, "magnetic_order": "none"}, "notes_on_the_results": {"notes": ["On their own k-mesh, these sums have 0.69 states per eV and atom at the Fermi level.", "The remaining notes are on the crystal's structure and ground state.", "The crystal lies 9 meV per atom above another structure of this formula, one from OQMD in space group P4/mmm."]}, "run_times": {"this_property": ["r²SCAN single point with band energies, 3 runs (4 atoms, 9×9×9 k-mesh): from 7 s (bands at 56 k-points) to 8 s (bands at 320 k-points) on 4 vCPUs (AMD EPYC), summing to 23 s.", "BoltzTraP2, band interpolation and Boltzmann transport, 2 runs (4 atoms, 3 bands): 6 s (56 irreducible k-points) and 7 s (120 irreducible k-points) on 4 vCPUs (AMD EPYC).", "Together these used 2.4 vCPU-minutes."]}}